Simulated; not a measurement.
{"formula": "CaMgGeO4", "space_group": "Pnma", "property": "vacancy", "of": {"defect": "Ge vacancy", "charge": 0}, "method": {"name": "r²SCAN supercell, relaxed in a fixed cell", "program": "dft", "known_error": "In 25 pure metals the vacancy's energy was 0.3 eV from the measured one on average and up to 1.1 eV off, and five vacancies other than O's in compounds with a gap were 0.2 to 1.1 eV too low; no alloy or metallic compound was checked, and of magnetic compounds only two oxides, whose O vacancies were 0.3 and 0.9 eV too high."}, "notes": ["Those differ slightly, which adds to the error of any difference between the runs, and can by itself fail a check.", "It is in a supercell of 112 atoms that repeats every 11.9 Å.", "In the compound the chemical potential of Ge is at most its element's, and wherever it is lower, the vacancy costs less by as much.", "Only the neutral defect was calculated, though in a crystal with a gap a charged one may cost less.", "The remaining notes are on the crystal's structure and ground state.", "The gap in r²SCAN is typically 20 to 30% too narrow, by our tests."], "caution": "Some of these results are doubtful; see the notes after them.", "values": {"formation_energy_with_its_atom_put_in_its_element_eV": 9.52, "element_as": "Ge (space group Fd-3m)", "change_of_net_moment_muB": 0.0}, "structure": {"cell": {"a": 11.241, "b": 6.379, "c": 4.993}, "sites": [["Ca", "4c", 0.2255, 0.25, 0.488], ["Mg", "4a", 0, 0, 0], ["Ge", "4c", 0.42, 0.25, 0.9214], ["O", "4c", 0.0577, 0.25, 0.7559], ["O", "4c", 0.4209, 0.25, 0.2693], ["O", "8d", 0.1474, 0.5319, 0.2645]], "relaxed_in": "r²SCAN", "starting_structure": "a calculated one from the Materials Project"}, "ground_state": {"method": "r²SCAN", "program": "dft", "energy_above_hull_meV_per_atom": 0, "magnetic_order": "none"}, "notes_on_the_results": {"notes": ["With no atom moved, it would take 14.29 eV in a run without spin, and perhaps far less with spin.", "Relaxing moves the nearest atoms: 4 O by between 1.04 Å inwards and 0.53 Å outwards. That counts only the distance from the site, and the whole move is up to 1.75 Å. The distances that shorten by 0.4 Å or more, to under 3.6 Å, are 2 O–O from 2.98 to 1.46 Å, 1 Ca–O from 4.48 to 2.75 Å, 2 Ca–O from 3.85 to 3.29 Å, 1 Ca–O from 4.11 to 3.58 Å, 2 Mg–O from 4.25 to 3.08 Å, 1 O–O from 4.99 to 3.45 Å and 1 more, which may include new bonds.", "The crystal's gap in r²SCAN is 4.45 eV, and the vacancy leaves 4.0 electrons in it, about 1.2 eV above the valence band, and 2.0 electrons in it, about 1.6 eV above the valence band, and 2.0 electrons in it, about 2.0 eV above the valence band.", "A learned potential (PET-OMat) gave DFT its first guess. It also pushed the atoms around this vacancy to look for other minima, and the lowest that it reached in that way led DFT to a higher form. Six further starting structures for DFT had a new bond or two between the vacancy's anions. One of those gave the lowest form. Also relaxed: the same site from a pushed guess, 0.36 eV higher (its largest move is O's 1.74 Å, its shortest new contact is O–O at 1.46 Å and its highest filled level lies about 1.7 eV above the valence band); the same site from a starting structure with bonded anions, 0.69 eV higher (its largest move is O's 1.52 Å, its shortest new contact is O–O at 1.44 Å and its highest filled level lies about 1.8 eV above the valence band); the same site from its first guess, 0.97 eV higher (its largest move is O's 0.88 Å, its shortest new contact is O–O at 1.33 Å and its highest filled level lies about 1.5 eV above the valence band); the same site from a starting structure with bonded anions, 1.14 eV higher; the same site from a starting structure with bonded anions, 1.16 eV higher; the same site from the undistorted crystal, 1.38 eV higher; the same site from a starting structure with bonded anions, 2.05 eV higher."]}, "run_times": {"this_property": ["The learned potential PET-OMat, relaxations of a supercell with a vacancy (111 atoms, 1 defect position): 92 s on 16 vCPUs (Intel Xeon).", "r²SCAN relaxation in a fixed cell, 14 runs (4 k-points): from 47 s (112 atoms, 5 steps) to 4.6 min (111 atoms, spin-polarised, 13 steps) on 16 vCPUs (AMD EPYC), summing to 27 min.", "r²SCAN single point, 17 runs (111 atoms): from 37 s (4 k-points) to 95 s (16 k-points) on 16 vCPUs (AMD EPYC), summing to 17 min.", "r²SCAN single point, 2 runs (28 atoms): 7 s (16 k-points) and 28 s (64 k-points) on 4 vCPUs.", "r²SCAN single point, 2 runs (111 atoms, 4 k-points, spin-polarised): 2.9 to 3.7 min each on 16 vCPUs (AMD EPYC).", "Together these used 14 vCPU-hours.", "Its runs, timed or not, include those on the perfect crystal, but not any shared ones behind its element's energy."]}}